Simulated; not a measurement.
{"material": "amorphous SiO₂/largely crystalline HfO₂ with an oxide layer of 50% Hg and 50% Ta", "family": "dipole layers between amorphous silica and largely crystalline hafnia", "design": {"dopant": "Hg", "codopant": "Ta", "share": 50}, "added_cations_1e14_per_cm2": {"Hg": 3.63, "Ta": 3.63}, "method": "Learned potentials made this structure. NEP89 quenched the two films, and PET-MAD relaxed them, and then, with every mass set to 25 u, melted the middle of the stack at 5000 K, held it at 3200 K for 4.5 ps, cooled it to 1400 K in 9 ps and then to 100 K, and relaxed it. r²SCAN at 500 eV (PAW, Γ point, dipole correction) then relaxed it for up to 12 steps, towards 0.12 eV/Å. Atoms tagged 0 stayed where the potentials put them, and those tagged 2 moved as one body. The undoped stacks' and crystalline oxides' values were calculated beforehand in the DFT code, with the same PAW files. A threshold shift is the vacuum step of a blank, which is the same stack with a layer of HfO₂, less this stack's.", "check_against_measurements": "This method missed its check: for six elements, differences between mean shifts were 0.32 V off, where 0.25 was allowed and predicting no change gives 0.44. That supports a large change's direction, and not its size. The other quantities are unchecked. No measured shift was compared for Hg.", "limits": "There is no silicon channel, gate metal or fixed charge, and the layer was put at the interface by hand. The potentials have no explicit long-range electrostatics. PET-MAD's energies favour large dipoles more than r²SCAN's do, so it probably exaggerates differences between layers. The slab's free faces can set its gap. The melt's height is fixed by an assumed volume for each oxide, which the added thickness mostly repeats.", "note": "This is one small glass. Its step scatters from glass to glass by 0.6 to 1.2 V, depending on the layer, so only the mean of many is a prediction. A state's shares are as the DFT code divides it among the atoms, and another division would give other shares.", "zero_of_the_shifts": "The blank only adds HfO₂ to HfO₂, which should shift nothing, yet its vacuum step lies 0.26 ± 0.05 V from that of the stack with no layer, for an unknown cause. So the zero of these shifts is unsure by about that much, and those from the blank were mostly more negative than the measured ones.", "r2SCAN": {"vacuum_step_hafnia_less_silica_eV": -0.24, "slab_gap_eV": 2.226, "highest_filled_state_shares": {"Si": 0.0, "O": 0.95, "Hf": 0.05, "Ta": 0.0, "Hg": 0.0}, "lowest_empty_state_shares": {"Si": 0.01, "O": 0.49, "Hf": 0.04, "Ta": 0.01, "Hg": 0.45}, "threshold_shift_V": -1.152, "largest_force_left_eV_per_angstrom": 0.092, "dopants": {"Hg": {"effective_coordination_number": 2.39, "oxygen_bond_angstrom": 2.084, "share_of_its_oxygens_on_Si": 0.22, "share_of_its_oxygens_on_Hf": 0.78}, "Ta": {"effective_coordination_number": 4.82, "oxygen_bond_angstrom": 1.923, "share_of_its_oxygens_on_Si": 0.11, "share_of_its_oxygens_on_Hf": 0.67}}, "Si_O_Si_bridges": 46, "oxygens_on_one_Si": 4, "O_O_bonds": 0}, "structure_from_the_learned_potentials": {"cell_angstrom": [10.5, 10.5, 29.0], "elements": "Si O O O O O O O O O Si Si O Si O O O O O Si O O Si Si Si O O Si O O O O O Si Si Si Si O O O Si O Si O O Si O Si O O O O O O O Si Si O O Si O Si Si O O Si O O O O O Si Hf Hf O Hf Hf O O O Hf O Hf O O O O O O O O O O O Hf Hf O O O O O O O O O O O Hf O O O Hf O Hf Hf O Hf O O Hf O Hf Hf O O Hf O O Hf O O Hf Hf O Hf O O O Hf O Hf O O Hf O Ta O Hg O Hg Hg Ta O O O Ta O O O O O Ta O O O Hg", "tags": "0100100000001111101000011001101000111101010101101010101100100110000111101112121222122222222111221122211212211212121112121222111221112121111212211111111111111111111111", "positions_angstrom": [[1.001, 0.464, 6.043], [0.7, 9.157, 9.725], [0.733, 9.462, 5.417], [10.414, 1.648, 5.702], [2.715, 8.579, 11.394], [9.079, 9.995, 8.381], [3.467, 5.588, 7.256], [7.79, 6.24, 5.055], [2.524, 7.428, 5.43], [0.857, 7.606, 7.368], [3.625, 1.691, 6.507], [9.263, 5.832, 5.638], [9.846, 1.897, 12.408], [4.082, 9.424, 11.388], [6.418, 1.354, 12.151], [6.718, 3.916, 11.558], [7.054, 6.54, 11.487], [1.061, 4.887, 7.605], [5.832, 10.458, 14.29], [0.24, 6.236, 7.998], [2.949, 3.075, 6.994], [9.174, 3.035, 7.735], [0.988, 7.881, 5.766], [7.715, 5.122, 11.048], [2.383, 3.951, 11.122], [4.939, 6.402, 5.107], [7.831, 2.153, 5.677], [0.536, 1.372, 11.459], [0.015, 6.344, 9.572], [4.55, 7.909, 7.188], [5.193, 2.017, 9.958], [6.599, 3.22, 7.735], [0.977, 0.293, 7.649], [2.572, 4.368, 7.868], [6.497, 2.394, 10.918], [0.062, 10.405, 8.912], [0.079, 6.104, 11.16], [7.412, 8.946, 10.228], [10.41, 6.859, 5.046], [5.322, 8.427, 11.823], [3.802, 6.824, 6.222], [7.787, 2.294, 9.924], [9.294, 2.764, 6.111], [7.921, 4.835, 9.455], [5.089, 1.95, 5.839], [6.372, 7.802, 10.751], [2.772, 4.133, 9.514], [7.906, 3.385, 8.712], [1.779, 2.448, 11.388], [3.947, 0.714, 7.741], [4.03, 0.163, 12.4], [9.305, 6.053, 7.262], [0.017, 1.163, 9.93], [6.349, 5.993, 7.217], [1.257, 5.067, 11.496], [5.199, 0.961, 13.202], [7.565, 9.588, 8.711], [6.233, 4.165, 5.281], [0.331, 7.588, 11.807], [6.339, 5.727, 5.611], [6.504, 0.295, 8.485], [4.996, 0.677, 8.997], [1.132, 8.917, 11.266], [2.498, 0.951, 5.596], [7.126, 8.416, 7.692], [6.422, 2.822, 6.148], [9.533, 4.225, 5.386], [9.222, 5.318, 11.676], [5.589, 7.179, 9.487], [3.514, 4.24, 12.292], [4.423, 9.963, 9.905], [5.906, 7.376, 7.923], [6.849, 5.659, 18.352], [6.694, 3.046, 16.217], [3.293, 10.457, 15.831], [8.815, 7.026, 23.526], [5.01, 3.147, 19.578], [1.811, 8.28, 21.941], [5.584, 4.068, 17.882], [1.814, 0.305, 22.136], [3.564, 9.692, 22.425], [5.314, 8.28, 21.943], [7.021, 0.133, 18.672], [0.067, 5.876, 23.949], [3.564, 3.069, 23.896], [8.814, 5.553, 22.14], [0.064, 8.316, 23.898], [5.312, 3.029, 21.94], [7.06, 3.068, 23.895], [7.063, 8.318, 23.901], [3.565, 0.629, 23.95], [0.194, 4.27, 20.328], [3.214, 7.001, 19.792], [7.004, 7.032, 19.843], [3.564, 4.441, 22.425], [0.064, 9.69, 22.428], [5.944, 1.372, 16.886], [1.656, 10.365, 18.684], [0.065, 3.067, 23.894], [7.063, 0.628, 23.954], [1.814, 3.03, 21.94], [5.151, 6.768, 18.072], [0.005, 9.303, 20.396], [3.565, 5.878, 23.952], [3.544, 4.381, 20.345], [8.813, 8.28, 21.943], [5.316, 0.304, 22.136], [1.897, 8.59, 19.814], [4.838, 8.062, 15.65], [5.313, 5.555, 22.136], [5.728, 4.304, 14.951], [7.064, 9.691, 22.43], [7.882, 6.527, 16.699], [1.816, 7.025, 23.523], [5.197, 8.166, 19.776], [5.88, 1.451, 19.554], [5.249, 10.043, 16.224], [8.813, 0.304, 22.14], [3.643, 9.449, 20.36], [5.315, 1.776, 23.523], [6.942, 9.511, 20.296], [8.814, 1.776, 23.525], [5.314, 7.026, 23.526], [7.062, 5.879, 23.95], [0.123, 9.568, 16.025], [8.946, 8.419, 16.442], [8.871, 8.897, 18.422], [0.065, 0.628, 23.95], [1.815, 1.777, 23.523], [8.084, 3.964, 17.459], [0.576, 6.948, 19.718], [1.937, 5.406, 19.66], [7.063, 4.442, 22.425], [2.773, 3.362, 15.431], [0.065, 4.441, 22.424], [5.309, 9.492, 18.227], [2.438, 8.328, 17.4], [7.003, 4.215, 20.116], [9.096, 7.674, 19.935], [1.817, 5.555, 22.133], [8.916, 3.658, 19.632], [3.56, 8.319, 23.895], [8.813, 3.03, 21.941], [3.622, 6.796, 16.77], [0.298, 3.972, 17.726], [9.594, 5.325, 16.867], [10.416, 6.964, 16.804], [8.371, 0.302, 14.415], [0.906, 10.354, 12.012], [9.84, 3.392, 13.718], [6.528, 7.886, 14.382], [2.041, 3.192, 17.154], [8.004, 2.241, 14.981], [7.331, 9.713, 16.647], [1.214, 1.531, 16.765], [4.01, 4.138, 14.195], [8.944, 5.695, 18.938], [8.506, 8.661, 14.359], [2.532, 5.218, 17.686], [4.583, 2.268, 13.861], [9.796, 4.804, 15.118], [1.734, 10.113, 16.769], [8.576, 1.69, 19.068], [3.505, 5.795, 14.988], [3.232, 2.624, 18.403], [10.368, 0.786, 19.102]]}, "structure_after_r2SCAN": {"cell_angstrom": [10.5, 10.5, 29.0], "elements": "Si O O O O O O O O O Si Si O Si O O O O O Si O O Si Si Si O O Si O O O O O Si Si Si Si O O O Si O Si O O Si O Si O O O O O O O Si Si O O Si O Si Si O O Si O O O O O Si Hf Hf O Hf Hf O O O Hf O Hf O O O O O O O O O O O Hf Hf O O O O O O O O O O O Hf O O O Hf O Hf Hf O Hf O O Hf O Hf Hf O O Hf O O Hf O O Hf Hf O Hf O O O Hf O Hf O O Hf O Ta O Hg O Hg Hg Ta O O O Ta O O O O O Ta O O O Hg", "tags": "0100100000001111101000011001101000111101010101101010101100100110000111101112121222122222222111221122211212211212121112121222111221112121111212211111111111111111111111", "positions_angstrom": [[1.001, 0.464, 6.043], [0.699, 9.121, 9.707], [0.733, 9.462, 5.417], [10.414, 1.648, 5.702], [2.746, 8.519, 11.324], [9.079, 9.995, 8.381], [3.467, 5.588, 7.256], [7.79, 6.24, 5.055], [2.524, 7.428, 5.43], [0.857, 7.606, 7.368], [3.625, 1.691, 6.507], [9.263, 5.832, 5.638], [9.886, 1.805, 12.384], [4.092, 9.4, 11.352], [6.422, 1.304, 12.051], [6.723, 3.906, 11.536], [7.074, 6.531, 11.472], [1.061, 4.887, 7.605], [5.861, 10.413, 14.141], [0.24, 6.236, 7.998], [2.949, 3.075, 6.994], [9.174, 3.035, 7.735], [0.988, 7.881, 5.766], [7.729, 5.111, 11.042], [2.402, 3.925, 11.077], [4.939, 6.402, 5.107], [7.831, 2.153, 5.677], [0.591, 1.325, 11.443], [0.019, 6.338, 9.57], [4.55, 7.909, 7.188], [5.178, 2.038, 9.916], [6.599, 3.22, 7.735], [0.977, 0.293, 7.649], [2.572, 4.368, 7.868], [6.49, 2.394, 10.878], [0.068, 10.379, 8.909], [0.097, 6.075, 11.157], [7.426, 8.938, 10.221], [10.41, 6.859, 5.046], [5.331, 8.42, 11.798], [3.802, 6.824, 6.222], [7.793, 2.287, 9.906], [9.294, 2.764, 6.111], [7.925, 4.835, 9.446], [5.089, 1.95, 5.839], [6.388, 7.793, 10.747], [2.782, 4.113, 9.481], [7.906, 3.385, 8.712], [1.811, 2.422, 11.36], [3.947, 0.714, 7.741], [3.998, 0.162, 12.332], [9.305, 6.053, 7.262], [0.047, 1.132, 9.923], [6.349, 5.993, 7.217], [1.27, 5.027, 11.466], [5.201, 0.944, 13.109], [7.565, 9.588, 8.711], [6.233, 4.165, 5.281], [0.367, 7.553, 11.805], [6.339, 5.727, 5.611], [6.504, 0.295, 8.485], [4.997, 0.676, 8.991], [1.165, 8.872, 11.239], [2.498, 0.951, 5.596], [7.126, 8.416, 7.692], [6.422, 2.822, 6.148], [9.533, 4.225, 5.386], [9.237, 5.294, 11.658], [5.601, 7.17, 9.483], [3.594, 4.238, 12.148], [4.44, 9.943, 9.872], [5.906, 7.376, 7.923], [6.887, 5.656, 18.126], [6.738, 3.04, 16.019], [3.301, 10.515, 15.624], [8.846, 6.986, 23.285], [5.072, 3.129, 19.374], [1.842, 8.24, 21.701], [5.63, 4.056, 17.666], [1.846, 0.265, 21.896], [3.595, 9.652, 22.185], [5.345, 8.24, 21.703], [7.091, 0.117, 18.453], [0.098, 5.836, 23.709], [3.595, 3.029, 23.656], [8.845, 5.513, 21.899], [0.095, 8.276, 23.658], [5.344, 2.989, 21.7], [7.091, 3.028, 23.655], [7.095, 8.278, 23.66], [3.596, 0.589, 23.709], [0.215, 4.241, 20.1], [3.234, 6.984, 19.475], [7.047, 7.012, 19.619], [3.596, 4.401, 22.184], [0.095, 9.651, 22.187], [5.974, 1.376, 16.674], [1.695, 10.397, 18.466], [0.096, 3.028, 23.654], [7.094, 0.589, 23.714], [1.846, 2.991, 21.7], [5.205, 6.774, 17.839], [0.035, 9.292, 20.146], [3.596, 5.838, 23.712], [3.58, 4.369, 20.101], [8.844, 8.24, 21.703], [5.347, 0.264, 21.895], [1.927, 8.585, 19.555], [4.801, 8.083, 15.467], [5.344, 5.515, 21.896], [5.812, 4.358, 14.773], [7.095, 9.651, 22.189], [7.937, 6.523, 16.482], [1.847, 6.985, 23.283], [5.241, 8.155, 19.55], [5.944, 1.442, 19.319], [5.236, 10.07, 16.063], [8.844, 0.264, 21.9], [3.672, 9.416, 20.113], [5.346, 1.736, 23.283], [6.986, 9.486, 20.06], [8.845, 1.736, 23.284], [5.345, 6.986, 23.285], [7.094, 5.839, 23.709], [0.13, 9.605, 15.784], [8.992, 8.428, 16.231], [8.904, 8.893, 18.199], [0.096, 0.588, 23.71], [1.846, 1.738, 23.283], [8.139, 3.957, 17.233], [0.604, 6.931, 19.495], [1.957, 5.38, 19.449], [7.094, 4.402, 22.184], [2.802, 3.376, 15.22], [0.096, 4.401, 22.184], [5.355, 9.493, 18.019], [2.44, 8.375, 17.192], [7.024, 4.199, 19.885], [9.133, 7.657, 19.711], [1.848, 5.516, 21.893], [8.941, 3.64, 19.409], [3.591, 8.279, 23.655], [8.844, 2.99, 21.701], [3.615, 6.814, 16.627], [0.352, 4.002, 17.55], [9.656, 5.346, 16.691], [10.47, 6.986, 16.594], [8.361, 0.242, 14.225], [0.986, 10.314, 11.981], [9.91, 3.308, 13.668], [6.54, 7.837, 14.359], [2.088, 3.2, 16.948], [8.029, 2.202, 14.785], [7.366, 9.714, 16.431], [1.192, 1.564, 16.546], [4.082, 4.175, 14.052], [8.982, 5.683, 18.717], [8.492, 8.581, 14.153], [2.578, 5.191, 17.46], [4.654, 2.275, 13.772], [9.91, 4.798, 14.952], [1.736, 10.163, 16.547], [8.611, 1.686, 18.832], [3.553, 5.81, 14.828], [3.282, 2.598, 18.166], [10.415, 0.81, 18.929]]}, "run_times": ["melt and quench of 2 cells with the learned potential PET-MAD, 64 runs (166 atoms): 2,967 to 5,848 s each on 4 vCPUs (AMD EPYC, Intel Xeon).", "r²SCAN relaxation, 120 runs (166 atoms): 178 to 1,209 s each on 16 vCPUs (AMD EPYC, Intel Xeon).", "HSE06 single point, 3 runs (166 atoms): 631 to 930 s each on 16 vCPUs (AMD EPYC, Intel Xeon)."]}